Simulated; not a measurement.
{"formula": "CuAg2Zn5", "space_group": "I4/mmm", "property": "electric field gradients and quadrupole couplings", "method": {"name": "r²SCAN", "program": "dft", "known_error": "In our tests on 74 crystals, 83 quadrupole couplings of various elements lay typically 10% from the measured ones, and within 25% four times in five, though small ones can be far off."}, "notes": ["The gradients are for atoms at rest. Vzz is the tensor's principal value of largest size. A coupling is the size of eQVzz/h, for the isotope's tabulated quadrupole moment Q (Stone, IAEA, INDC(NDS)-0833, 2021). A site's number counts its element's sites in the structure's order."], "caution": "Some of these results are doubtful; see the notes after them.", "structure": {"cell": {"a": 4.064, "c": 13.908}, "sites": [["Cu", "2a", 0, 0, 0], ["Ag", "4e", 0, 0, 0.2478], ["Zn", "2b", 0, 0, 0.5], ["Zn", "8g", 0, 0.5, 0.1151]], "relaxed_in": "r²SCAN", "starting_structure": "a calculated one from the Alexandria database"}, "values": {"sites": {"Cu": {"Vzz_1e21_V_per_m2": 0.82, "asymmetry": 0.0, "Vzz_axis": "along c", "isotope": "63Cu", "quadrupole_coupling_size_MHz": 4.37, "highest_NQR_line_MHz": 2.18}, "Ag": {"Vzz_1e21_V_per_m2": 2.66, "asymmetry": 0.0}, "Zn1": {"Vzz_1e21_V_per_m2": 1.64, "asymmetry": 0.0, "isotope": "67Zn", "quadrupole_coupling_size_MHz": 4.85, "highest_NQR_line_MHz": 1.45}, "Zn2": {"Vzz_1e21_V_per_m2": -0.88, "asymmetry": 0.02, "isotope": "67Zn", "quadrupole_coupling_size_MHz": 2.59, "highest_NQR_line_MHz": 0.778}}}, "ground_state": {"method": "r²SCAN", "program": "dft", "energy_above_hull_meV_per_atom": 34, "magnetic_order": "none"}, "notes_on_the_results": {"notes": ["At Cu, a coarser mesh of k-points changes the gradient by 18%.", "By Löwdin's projections, Cu's d orbitals hold 9.82 electrons, and dxy + dx²−y² − (dxz + dyz)/2 − dz² is 0.00, with z along the axis of Vzz. These counts move charge from anions to cations, so they compare only between sites with like neighbours, and to about 0.03 electron. A positive imbalance makes Vzz more positive, but uneven p orbitals, which aren't counted, often outweigh it.", "At Ag, Zn1 and Zn2, a coarser mesh of k-points may change the gradient by up to a quarter, or by 0.04 × 10²¹ V/m² where it is small."]}, "run_times": {"this_property": ["r²SCAN single point with electric field gradients (8 atoms, 3,456 k-points): 18 s on 16 vCPUs (AMD EPYC).", "r²SCAN single point with electric field gradients (8 atoms, 1,728 k-points): 46 s on 4 vCPUs (Intel Xeon).", "r²SCAN single point (8 atoms, 800 k-points): 32 s on 4 vCPUs (Intel Xeon).", "Together these used 10 vCPU-minutes."]}}